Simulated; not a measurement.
{"formula": "Cs3Ac2NpSe6", "space_group": "C2/m", "property": "orbital make-up of the electronic states", "method": {"name": "r²SCAN+rVV10, with Löwdin's projections of the states", "program": "our DFT code", "known_error": "In our tests on 61 crystals, our DFT code and VASP agreed within 0.05 eV on a centre and 1 point on a share nine times in ten, but another choice of orbitals often changes a share by 10 to 60% of itself, and typically moves a centre by 0.1 eV, or by 0.3 for an early metal's d and 0.7 for a metal's p."}, "notes": ["Our DFT code projects the states on free atoms' orbitals, made orthogonal by Löwdin's method, and our own script averages over energy, so counts and shares are approximate.", "A shell's centre is the mean energy of the middle 80% of its filled states, over all its element's atoms, and its marks are the means around their 10% and 90% points. Its count includes its share of the bonds, so a formally empty shell has one too.", "Energies are from the valence-band top, and states are counted down to −12 eV, or −17 for Cs 5p, Ac 6d, Np 6d and Se 4p. A shell may have gaps between its marks, so its centre is a mean and needn't be a level. Weight in a distant band can pull a mark far out, and the centre too.", "In reality the 5f states of Np are much changed by spin–orbit coupling and by correlation, which are left out, so their figures are only a rough guide.", "The shares of the highest filled and the lowest empty state are means over any states that are degenerate with them. Those within 0.3 eV can differ, since a flatter band nearby can outweigh that state.", "The rest of the states lies in shells that aren't named, such as most elements' outer s, or in no orbital, as between the atoms. Most metals' empty p shells aren't projected on, so their neighbours' counts and shares take in part of that weight.", "The empty d shell of Cs isn't projected on, so the other atoms' shares take in part of that weight.", "The d shells of Ac and Np are wide enough to take in part of the neighbours' states, so their weight in the filled states can be too high.", "The f shell of Ac is empty in the free atom, so its count is mixed in from other states, and its weight in the filled states depends much on the projection.", "These states are calculated without spin–orbit coupling, which would split Cs 5p and Se 4p.", "The remaining notes are on the crystal's structure and ground state.", "A partly filled 5f shell has several states in r²SCAN, and a calculation can end in one that is up to 0.1 eV per atom above the lowest, with another gap and another ranking of the magnetic orders.", "The ground state's moments on neptunium are the spins alone, without the orbital moments that spin–orbit coupling brings. The real moments on neptunium, and their order, may be quite different, or they may vanish.", "r²SCAN puts the filled 5f levels of neptunium too high and the empty ones too low, so the real gap may be much wider than r²SCAN's.", "With spin–orbit coupling a gap in r²SCAN+rVV10 is usually too narrow, so it needn't be nearer the real one than the gap without.", "r²SCAN+rVV10 can choose the wrong magnetic order, or give one to a crystal that really has none."], "caution": "The crystal's structure or ground state is in some doubt; see the notes after the results.", "values": {"filled_shells": {"Cs 5p": {"electrons_per_atom": 6.0, "centre_eV": -9.03, "lower_mark_eV": -9.3, "upper_mark_eV": -8.9}, "Ac 6d": {"electrons_per_atom": 1.8, "centre_eV": null, "lower_mark_eV": null, "upper_mark_eV": -1.9}, "Ac 5f": {"electrons_per_atom": 0.4, "centre_eV": -2.13, "lower_mark_eV": -6.8, "upper_mark_eV": -1.4}, "Np 6d": {"electrons_per_atom": 1.8, "centre_eV": null, "lower_mark_eV": null, "upper_mark_eV": -2.0}, "Np 5f": {"electrons_per_atom": 4.2, "centre_eV": -0.29, "lower_mark_eV": -1.5, "upper_mark_eV": -0.1}, "Se 4p": {"electrons_per_atom": 4.8, "centre_eV": -2.24, "lower_mark_eV": -3.2, "upper_mark_eV": -1.6}}, "shares_within_0.3_eV_of_the_valence_band_top_percent": {"Np 5f": 88, "Se 4p": 8, "Ac 6d": 2, "Ac 5f": 1, "the rest": 1}, "shares_within_0.3_eV_of_the_conduction_band_bottom_percent": {"Ac 6d": 42, "Np 6d": 17, "Np 5f": 10, "Se 4p": 5, "Ac 5f": 1, "the rest": 25}, "shares_of_the_highest_filled_state_percent": {"Np 5f": 80, "Se 4p": 16, "Ac 6d": 1, "Ac 5f": 1, "the rest": 1}, "shares_of_the_lowest_empty_state_percent": {"Ac 6d": 47, "Np 6d": 19, "Se 4p": 5, "the rest": 29}}, "structure": {"cell": {"a": 7.821, "b": 13.545, "c": 8.738, "beta": 107.34}, "sites": [["Cs", "2a", 0, 0, 0], ["Cs", "4g", 0, 0.3309, 0], ["Ac", "4h", 0, 0.1663, 0.5], ["Np", "2d", 0, 0.5, 0.5], ["Se", "4i", 0.2448, 0, 0.6969], ["Se", "8j", 0.2257, 0.3397, 0.6955]], "relaxed_in": "r²SCAN+rVV10", "starting_structure": "a calculated one from the Alexandria database"}, "ground_state": {"method": "r²SCAN+rVV10", "program": "our DFT code", "energy_above_hull_meV_per_atom": 6, "magnetic_order": "antiferromagnetic"}, "notes_on_the_results": {"notes": ["Part of Ac 6d lies far down, among the s bands, which pull its lower mark down to −12.3 eV, and can pull its centre too, which comes out at −3.81 eV, so neither is given as a value.", "Part of Np 6d lies far down, among the s bands, which pull its lower mark down to −12.3 eV, and can pull its centre too, which comes out at −3.72 eV, so neither is given as a value.", "The highest energy at which Cs 5p holds most of the states is −8.81 eV, and the next band begins 5.10 eV above that.", "The remaining notes are on the crystal's structure and ground state.", "The ground state's band edges weren't searched for again with spin–orbit coupling, so its gap with that may be too wide."]}, "run_times": {"this_property": ["Our DFT code, r²SCAN+rVV10 single point with density of states (24 atoms, 36 k-points, 245-point k-mesh for the density of states, spin-polarised): 26 min on 16 vCPUs (Intel Xeon)."]}}